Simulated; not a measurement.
{"formula": "K3AgH4", "space_group": "Imm2", "property": "effective masses", "method": {"name": "r²SCAN without spin–orbit coupling or phonons, as the bare bands' conductivity masses, averaged over each edge's carriers at 300 K", "program": "The DFT code and BoltzTraP2 26.3.1", "known_error": "In our tests against HSE06 with spin–orbit coupling, r²SCAN's mean masses were 8% off for the electrons of 12 semiconductors and 13% off for the holes of nine, which were mostly too light."}, "notes": ["A carrier's mass is the harmonic mean over directions.", "The distance to the next band is the least at one k-point, among the states within 0.1 eV of the edge.", "Coordinates of k are in the reciprocal axes of the conventional cell.", "The remaining notes are on the crystal's structure and ground state.", "The gap in r²SCAN is typically 20 to 30% too narrow, by our tests."], "values": {"electron_mass_mₑ": 0.74, "electron_masses_by_direction_mₑ": {"along c": 0.56, "along a": 0.69, "along b": 1.2}, "electron_density_of_states_mass_mₑ": 1.2, "effective_density_of_conduction_states_at_300_K_per_cm3": 3.3e+19, "conduction_bottom_at": "zone-boundary point k = (0.5, 0, 0.5)", "distance_to_the_next_conduction_band_eV": 0.95, "hole_mass_mₑ": 3.0, "hole_masses_by_direction_mₑ": {"along b": 2.3, "along a": 2.9, "along c": 4.5}, "hole_density_of_states_mass_mₑ": 6.3, "effective_density_of_valence_states_at_300_K_per_cm3": 4e+20, "valence_top_at": "Γ", "distance_to_the_next_valence_band_eV": 0.0}, "structure": {"cell": {"a": 5.991, "b": 8.443, "c": 6.169}, "sites": [["K", "2a", 0, 0, 0], ["K", "4d", 0, 0.2408, 0.4645], ["Ag", "2b", 0, 0.5, 0.0037], ["H", "4c", 0.2632, 0, 0.6889], ["H", "4d", 0, 0.312, 0.8752]], "relaxed_in": "r²SCAN", "starting_structure": "a calculated one from the Alexandria database"}, "ground_state": {"method": "r²SCAN", "program": "dft", "energy_above_hull_meV_per_atom": 76, "magnetic_order": "none"}, "run_times": {"this_property": ["r²SCAN single point with band energies, 2 runs (8 atoms, 4×4×4 k-mesh): 12 s (bands at 19 k-points) and 21 s (bands at 64 k-points) on 4 vCPUs (Intel Xeon).", "r²SCAN single point with band energies, 4 runs (8 atoms, 4×4×4 k-mesh): from 6 s (bands at 282 k-points) to 13 s (bands at 320 k-points) on 16 vCPUs (Intel Xeon), summing to 43 s.", "BoltzTraP2, band interpolation and Boltzmann transport (8 atoms, 3 bands, 586 irreducible k-points): 25 s on 4 vCPUs (Intel Xeon).", "Together these used 15 vCPU-minutes."]}}